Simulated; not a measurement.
{"formula": "AgAu4Bi", "space_group": "F-43m", "property": "plasma frequency and Fermi velocity", "method": {"name": "r²SCAN", "program": "The DFT code and BoltzTraP2 26.3.1", "known_error": "In our tests on 28 metals, its plasma frequencies missed the measured ones by 13% in the median and were mostly too high, most of all in the magnets Fe and FeSn, at 1.7 and 2.6 times the measured."}, "notes": ["BoltzTraP2 interpolated the bands from 413 irreducible k-points. The sums over the Fermi surface are at 300 K, without spin–orbit coupling. The plasma frequency is Drude's, unscreened. All electrons are taken to have one mean free path λ, which isn't calculated. Correlations that make electrons heavier are left out."], "values": {"plasma_frequency_eV": 3.59, "rms_fermi_velocity_1e5_m_per_s": 5.9, "resistivity_times_mean_free_path_1e-16_ohm_m2": 25.0}, "structure": {"cell": {"a": 7.859}, "sites": [["Ag", "4a", 0, 0, 0], ["Au", "16e", 0.6255, 0.6255, 0.6255], ["Bi", "4c", 0.25, 0.25, 0.25]], "relaxed_in": "r²SCAN", "starting_structure": "a calculated one from the Alexandria database"}, "ground_state": {"method": "r²SCAN", "program": "dft", "energy_above_hull_meV_per_atom": 109, "magnetic_order": "none"}, "notes_on_the_results": {"notes": ["On their own k-mesh, these sums have 0.29 states per eV and atom at the Fermi level."]}, "run_times": {"this_property": ["r²SCAN single point with band energies, 3 runs (6 atoms, 7×7×7 k-mesh): from 14 s (bands at 35 k-points) to 31 s (bands at 165 k-points) on 4 vCPUs (Intel Xeon), summing to 72 s.", "r²SCAN single point with band energies, 4 runs (6 atoms, 7×7×7 k-mesh): from 16 s (bands at 413 k-points) to 37 s (bands at 320 k-points) on 16 vCPUs (Intel Xeon), summing to 1.7 min.", "BoltzTraP2, band interpolation and Boltzmann transport, 4 runs (6 atoms, 4 bands): from 8 s (72 irreducible k-points) to 9 s (413 irreducible k-points) on 4 vCPUs (Intel Xeon), summing to 34 s.", "Together these used 34 vCPU-minutes."]}}